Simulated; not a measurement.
{"step": "(CH3)2NNH2* → CH3N(CH2)NH2* + H*", "covered_by": "acac*, 3 in the cell, or 1.9 a nm²", "abbreviations": {"acac": "acetylacetonate, C5H7O2"}, "face": "Rh(111)", "about": "Part of a network of reactions for the thermal atomic layer deposition of Rh on itself. The slab was cut from the crystal at rev-vdW-DF2's lattice (a = 3.811 Å), and is 6.6 Å thick, with its lowest 50% of atoms held. In rev-vdW-DF2's tests of this slab with Cl, CO and an adatom, a finer k-mesh than the energies' moved an energy of adsorption by up to 0.01 eV (0.6%), a wider cell (where the site was the same) by 0.04 eV (2.1%), and more held layers by 0.06 eV (3.0%), where the percentages are of those energies' mean size. The clean slab has no moment in rev-vdW-DF2, but r²SCAN+rVV10 has a magnetic state that is 3 meV an atom lower, which isn't used.", "method": "Plane-wave PAW DFT in our DFT code. rev-vdW-DF2 made the structures and vibrations, from starts that learned potentials proposed, and r²SCAN+rVV10, optB88-vdW and RPBE are single points on those structures. optB88-vdW is close kin to rev-vdW-DF2, so their agreement shows little. RPBE has no dispersion, so it binds large fragments too weakly, to the slab and to each other. A star marks what is adsorbed. Energies are electronic, with no zero-point energy unless they say so. PET-MAD ran with D3 dispersion. The slab is Rh100, with its lowest 50 atoms held, in a cell of 1.57 nm² by 25 Å, with a dipole correction. Its k-mesh is 2×2 shifted for structures and 3×3 for energies, which are extrapolated from a Gaussian smearing of 0.2 eV. Each energy had a search for lower electronic states. rev-vdW-DF2's also tested for a magnet, and the other methods have spin only where it found one. In a bond or a structure the slab's atoms are marked (s) and the layer's (l), and z is from the slab's highest atom under the layer alone. Atoms count as bonded within 1.22 times the sum of their covalent radii plus 0.1 Å, and hollows of different stacking aren't told apart. Wavenumbers are with the slab held still, so by the reduced mass the stretch of a bond to one of its atoms is too low, by up to about half where that atom is much the lighter. The layer is held still too, so the stretch of a heavy atom's bond to one of its light atoms can be several times too low. The layer's copies are spectators, and whatever the equation names is added to them. Every structure has that same count, which stay whole on the slab but are arranged anew, and its energy is taken against the layer alone, as its own search arranged it, which needn't be the lowest way. What is added can squeeze the spectators into the rest of a small cell, which can cost more than on a wide face at this coverage. Only a metal atom that is added, bare or in a complex, may bond to spectators, and not if one of its ligands is their like. Any other bond to one counts as another species, and so as another step. Whether such a layer would form, or last at a process's temperature, isn't tested here. Each reactant and product is at its lowest found, in a cell of its own with the whole layer.", "the_layer_alone_in_rev-vdW-DF2": {"copies_by_their_bonds": {"C to 1 Rh (×3); O to 1 Rh; O to 2 Rh": 3}}, "search": "The learned potential PET-MAD began 18 scans and 40 guesses with the bonds half made, tried tops in 64 further arrangements of the spectators, and refined the lowest. DFT tried 3 of its lowest paths, and a lower one may exist. Moves between sites, of the spectators too, are taken to be faster than the step.", "known_errors": ["Against 15 barriers of small molecules on Ru, Rh, Ir and NiAl, derived from measurements (three are those of functionals that match molecular beams, one of them RPBE), the mean absolute error was 0.41 eV (46% of the mean size) in rev-vdW-DF2, 0.50 (55%) in r²SCAN+rVV10, 0.35 (39%) in optB88-vdW and 0.16 (18%) in RPBE. On average rev-vdW-DF2 put the 7 from the gas 0.56 eV (77%) too low, the 5 splittings on the surface 0.29 eV (31%) too low and the 3 recombinations 0.28 eV (22%) too high. In rev-vdW-DF2, 29 differences between them of over 0.2 eV (0.87 on average) were 58% off, and 86% had the right sign. So rev-vdW-DF2 missed our pass mark (0.2 eV and 25%, with differences under 50% off and 85% right in sign). RPBE met it. Trends between faces are barely tested. No measured case had a halogen, a precursor or a large ligand, or was on Mo or a silicide.", "That check is of clean faces. Among spectators only two values were checked, water's binding among O on Ru and CO's barrier to burning among O on Rh (with 0.44 of a layer, against the measured 0.5), and the mean absolute error was 0.18 eV (20% of the mean size) in rev-vdW-DF2, 0.33 (37%) in r²SCAN+rVV10, 0.18 (21%) in optB88-vdW and 0.27 (30%) in RPBE. These are too few for a pass.", "A lower arrangement may exist. A fragment that is no step's reactant has seldom had such a start.", "Of 161 random states and tops on covered faces, a search twice as long from another seed found one lower by over 0.1 eV for 29 (18%), by 1.12 eV at most, and only a higher one for 25. It found one for 1 of the 2 that had none.", "In 14 random cases with no spin in the narrower cells, VASP's r²SCAN+rVV10 gave the saddles' heights over their two ends within 0.008 eV of this program's on average (1.0% of their mean size), and 0.04 eV at worst."], "outcome": "The top is a saddle that was converged on DFT's forces, with a negative curvature along its mode. DFT relaxations from its two sides gave the structures before and after it. Those could stop at 0.05 eV/Å, so either may be a shelf and no true minimum.", "top_above_the_reactants_eV": {"covered": {"rev-vdW-DF2": 0.8, "r²SCAN+rVV10": 0.84, "optB88-vdW": 0.9, "RPBE": 0.95, "range": "0.15 eV, 17% of their mean size (0.10 eV without RPBE)"}, "clean": {"rev-vdW-DF2": 0.7, "r²SCAN+rVV10": 0.67, "optB88-vdW": 0.81, "RPBE": 0.85}}, "top_above_the_free_molecule_eV": {"covered": {"rev-vdW-DF2": -0.97, "r²SCAN+rVV10": -1.19, "optB88-vdW": -0.95, "RPBE": 0.85, "range": "2.04 eV, 206% of their mean size (0.24 eV without RPBE)", "signs": "differ, but only by RPBE's"}, "clean": {"rev-vdW-DF2": -1.01, "r²SCAN+rVV10": -1.32, "optB88-vdW": -0.92, "RPBE": 0.49}}, "rise_of_the_top_from_the_clean_face_eV": {"rev-vdW-DF2": 0.03, "r²SCAN+rVV10": 0.13, "optB88-vdW": -0.04, "RPBE": 0.36, "range": "0.40 eV, 286% of their mean size (0.17 eV without RPBE)", "signs": "differ"}, "rates": {"about": "By transition-state theory, at kT/h over the highest in free energy of the top and the two sides, with no tunnelling, diffusion or count of equivalent paths. Where two fragments meet, a constant is per site, and is to be multiplied by both coverages. The adsorbate's atoms vibrate harmonically on a rigid slab, with imaginary modes and those under 50 cm⁻¹ raised to that, which understates the entropy of what is loosely bound. They leave out the layer's own vibrations and the entropy of its arrangements. The products apart have no energy here, so no rise to them is counted.", "°C": [200, 300, 400], "forward": {"rev-vdW-DF2_zero_point_change_to_the_top_eV": -0.19, "rev-vdW-DF2_prefactor_over_the_top_at_300_°C_per_s": "1.1e+13", "log10_rate_constant_per_s": {"rev-vdW-DF2": [6.4, 7.6, 8.5], "r²SCAN+rVV10": [6.0, 7.3, 8.2], "optB88-vdW": [5.4, 6.8, 7.8], "RPBE": [4.8, 6.3, 7.4], "range": [1.6, 1.3, 1.1], "range_without_RPBE": [1.0, 0.8, 0.7]}}, "from_the_gas": {"about": "Of an ideal gas that is trapped at every collision, and then either leaves or takes this step, on 15 sites a nm². It assumes a free way to where the path begins, which may be a ready hole in the layer, so the real chance may be orders of magnitude lower.", "collisions_per_site_and_s_at_10_Pa": [10000.0, 9500.0, 8700.0], "log10_chance_per_collision_if_the_way_in_is_free": {"rev-vdW-DF2": [0.0, 0.0, 0.0], "r²SCAN+rVV10": [0.0, 0.0, 0.0], "optB88-vdW": [0.0, 0.0, 0.0], "RPBE": [-13.7, -12.1, -11.0], "range": [13.7, 12.1, 11.0], "range_without_RPBE": [0.0, 0.0, 0.0]}}}, "in_rev-vdW-DF2": {"apart": {"(CH3)2NNH2*": "N to 1 Rh (×2)", "H*": "H to 3 Rh"}, "along_the_path": {"before": {"eV_against_the_top_on_the_structures_mesh": -0.51, "parting_C1–H3_Å": 1.13, "bonded": "N to 1 Rh"}, "top": {"eV_against_the_top_on_the_structures_mesh": 0.0, "parting_C1–H3_Å": 1.57, "bonded": "C to 1 Rh; H to 1 Rh; N to 1 Rh"}, "after": {"eV_against_the_top_on_the_structures_mesh": -0.34, "parting_C1–H3_Å": 2.25, "bonded": "C to 1 Rh; H to 3 Rh; N to 1 Rh"}}, "at_the_top": {"bonds_to_the_slab_Å": {"C1–Rh(s)": [2.41], "H3–Rh(s)": [1.71], "N10–Rh(s)": [2.15]}, "own_bonds_Å": {"C1–N5": 1.41, "N5–C6": 1.44, "N5–N10": 1.43}, "bader_charge_e": 0.35, "bader_charges_e": {"C1": 0.26, "N5": -0.7, "C6": 0.32, "N10": -0.67}, "work_function_eV": {"the_layer_alone": 4.37, "with_it": 4.04}, "wavenumbers_cm-1": "889i 102 122 160 180 231 249 316 431 451 468 593 695 739 830 994 1018 1076 1088 1151 1188 1264 1372 1375 1399 1417 1427 1543 1579 2631 2986 2989 3049 3072 3128 3221", "to_the_nearest_spectators_Å": ["H12–O(l) 1.93", "H11–O(l) 2.09", "H7–H(l) 2.30"], "structure_Å": "C1 0.00 0.00 2.29; H2 0.13 -0.92 2.86; H3 0.78 -0.65 1.09; H4 -1.05 0.32 2.24; N5 0.87 1.00 2.76; C6 2.23 0.60 3.02; H7 2.77 0.41 2.05; H8 2.76 1.39 3.56; H9 2.23 -0.32 3.61; N10 0.80 2.22 2.03; H11 1.55 2.86 2.37; H12 -0.12 2.69 2.21; Rh(s) -0.36 -0.15 -0.09; Rh(s) 1.00 2.20 -0.11; O(l) -0.93 4.41 1.90; O(l) 3.02 4.26 1.88; H(l) 4.87 -0.40 2.54"}}, "notes": ["Some of the clean face's values are from a cell of another width."], "doubts": ["The barrier to getting through the layer from the gas has no estimate here, and may be what limits this step."], "run_times": ["a search for a fragment's layers with the learned potential PET-MAD (226 atoms): 5,466 s on 16 vCPUs (AMD EPYC).", "anneals by molecular dynamics, and relaxations with a learned potential, and not DFT (142 atoms): 129 s on one shared H100.", "relaxations with a learned potential, and not DFT (142 atoms): 2 s on one shared H100.", "rev-vdW-DF2 relaxation of a slab in our DFT code, 4 runs (142 atoms): 173 to 250 s each on 16 vCPUs (AMD EPYC).", "a run of our DFT code that needed more memory (142 atoms): 953 s on 16 vCPUs (AMD EPYC).", "rev-vdW-DF2 single point on a slab in our DFT code, with a search for lower electronic states (142 atoms): 484 s on 32 vCPUs (AMD EPYC).", "a search for a fragment's poses with the learned potential PET-MAD (112 atoms): 608 s on 16 vCPUs (AMD EPYC).", "a search for a step's saddles with the learned potential PET-MAD, 2 runs (112 to 154 atoms): 1,105 to 2,392 s each on 16 vCPUs (AMD EPYC).", "a search for a fragment's poses among spectators with the learned potential PET-MAD (154 atoms): 493 s on 16 vCPUs (Intel Xeon).", "rev-vdW-DF2 search for a saddle and its ends in our DFT code, with the learned potential PET-MAD choosing the steps (154 atoms): 2,590 s on 16 vCPUs (AMD EPYC).", "rev-vdW-DF2 single point on a slab in our DFT code, with a search for lower electronic states, 3 runs (142 to 154 atoms): 87 to 1,420 s each on 16 vCPUs (AMD EPYC, Intel Xeon).", "r²SCAN+rVV10 single point on a slab in our DFT code, with a search for lower electronic states, 2 runs (142 to 154 atoms): 472 to 516 s each on 16 vCPUs (AMD EPYC).", "optB88-vdW single point on a slab in our DFT code, with a search for lower electronic states, 2 runs (142 to 154 atoms): 153 to 168 s each on 16 vCPUs (AMD EPYC).", "RPBE single point on a slab in our DFT code, with a search for lower electronic states, 2 runs (142 to 154 atoms): 107 to 143 s each on 16 vCPUs (AMD EPYC).", "rev-vdW-DF2 force constants of an adsorbate by finite differences in our DFT code, 2 runs (154 atoms): 1,287 to 1,724 s each on 16 vCPUs (AMD EPYC, Intel Xeon)."]}